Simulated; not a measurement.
{"formula": "Y2Ir5InB2", "space_group": "P4/mbm", "property": "Bader charges", "method": {"name": "r²SCAN, with Bader's analysis of the density", "program": "our DFT code", "known_error": "In our tests on over 100 crystals, our DFT code's and VASP's mean charges of an element differed by 0.01 e in the median, and by about 0.3 e at most, in perchlorates, where our DFT code's match a calculation with all the electrons."}, "notes": ["Sites are numbered by element in the order of the structure's list, and are given only where an element's atoms differ by 0.05 e or more.", "A Bader charge is not an oxidation state: in a salt it's usually smaller, and in an alloy it also counts how the atoms share the space.", "Our own script averages the atoms' charges, and gives any maximum of the density on a bond between two like atoms of a non-metal or metalloid to those atoms.", "Electrons between the atoms, as in an electride, count as an atom's unless the density has a maximum there.", "The values leave out spin–orbit coupling."], "structure": {"cell": {"a": 9.712, "c": 3.183}, "sites": [["Y", "4g", 0.1775, 0.6775, 0], ["Ir", "2c", 0, 0.5, 0.5], ["Ir", "8j", 0.0694, 0.2274, 0.5], ["In", "2a", 0, 0, 0], ["B", "4g", 0.3799, 0.8799, 0]], "relaxed_in": "r²SCAN", "starting_structure": "a calculated one from the Alexandria database"}, "values": {"mean_charges_e": {"Y": 1.76, "Ir": -0.85, "In": 0.65, "B": 0.04}, "charges_of_unlike_sites_e": {"Ir1": -0.65, "Ir2": -0.9}, "mean_basin_volumes_Å3": {"Y": 12.7, "Ir": 19.1, "In": 15.0, "B": 7.0}}, "ground_state": {"method": "r²SCAN", "program": "our DFT code", "energy_above_hull_meV_per_atom": 0, "magnetic_order": "none"}, "run_times": {"this_property": ["Our DFT code, r²SCAN single point with Bader charges (20 atoms, 288 k-points): 27 s on 16 vCPUs (Intel Xeon)."]}}